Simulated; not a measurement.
{"formula": "MgGa2O4", "space_group": "P4_122", "property": "lattice thermal conductivity", "of": {"temperature_K": 600}, "method": {"name": "the phonons' Boltzmann equation with three-phonon, four-phonon and isotope scattering, and wave-like tunnelling between branches, on forces from r²SCAN", "program": "The DFT code, phono3py 4.13 and FourPhonon 1.3, with our own scripts for the force constants", "known_error": "In our test of r²SCAN near 300 K on 44 crystals that are bonded in three dimensions, it lay typically 13% above single crystals' measured values and 50% above polycrystals', and one in ten was off by a factor of 2."}, "notes": ["The crystal is taken as perfectly ordered, and any mixing of its elements on one kind of site, as in a solid solution, would usually lower the conductivity, and greatly if their masses differ widely.", "The conductivity is a mean over directions, for the perfect lattice as it is at 0 K, whether or not that survives to this temperature.", "The force constants were fitted to the forces in 50 randomly displaced supercells, with Born charges found by perturbation theory with r²SCAN.", "The strongest bonds set the cubic forces' share, which says little of a loosely held atom.", "The carriers' medians are weighted by the heat that each mode carries, and that of the free path needn't be the product of the other two. These medians follow whichever modes still carry the heat, so more scattering can raise them.", "Branches are counted from the lowest at each wavevector.", "The phonons' mesh has 245 wavevectors, and a listed mode's share of the heat is that of all its equivalent wavevectors together. The modes nearest Γ also stand for the longer waves that the mesh misses, so their shares, and those of the lowest frequencies, depend on the mesh.", "Tunnelling between branches is in the conductivity, and is left out of the shares of the heat and of the medians.", "The grains' walls are taken to scatter every phonon. The values by axis within one grain have the bulk crystal's tunnelling.", "An element's sites are numbered in the order in which the structure lists them.", "Wavevectors q are in the reciprocal axes of the conventional cell.", "The remaining notes are on the crystal's structure and ground state.", "The gap in r²SCAN is typically 20 to 30% too narrow, by our tests."], "values": {"conductivity_W_per_m_K": 12, "conductivity_by_axis_W_per_m_K": {"a": 12, "b": 12, "c": 13}, "isotopically_pure_conductivity_W_per_m_K": 12, "conductivity_in_100_nm_grains_W_per_m_K": 6.4, "conductivity_by_axis_within_one_100_nm_grain_W_per_m_K": {"a": 6.2, "b": 6.2, "c": 6.8}, "frequency_below_which_heat_is_carried_in_100_nm_grains_cm-1": {"50%": 94, "90%": 204}, "percent_of_heat_by_the_lowest_three_branches_in_100_nm_grains": 75, "lattice_thermal_diffusivity_mm2_per_s": 3.2, "isochoric_heat_capacity_MJ_per_m3_K": 3.76, "heat_carriers": {"median_free_path_nm": 98, "median_speed_km_per_s": 4.5, "median_lifetime_ps": 17, "percent_of_heat_capacity_that_carries_half_the_heat": 0.31}, "frequency_below_which_heat_is_carried_cm-1": {"50%": 77, "90%": 137}, "percent_of_heat_by_frequency_cm-1": {"0 to 50": 25, "50 to 75": 23, "75 to 100": 23, "100 to 125": 14, "125 to 150": 8, "150 to 175": 1, "175 to 200": 1, "200 to 225": 1, "over 225": 4}, "percent_of_heat_by_branch": {"1": 22, "2": 41, "3": 24, "4": 3, "5": 3, "6": 0, "7 to 84": 7}, "modes_that_carry_the_most_heat": [{"branch": 2, "at": "q = (1/7, 0, 0)", "equivalent_wavevectors": 4, "frequency_cm-1": 40, "speed_km_per_s": 4.8, "lifetime_ps": 100, "percent_of_heat": 9.2}, {"branch": 3, "at": "q = (1/7, 0, 1/5)", "equivalent_wavevectors": 8, "frequency_cm-1": 93, "speed_km_per_s": 7.8, "lifetime_ps": 17, "percent_of_heat": 6.7}, {"branch": 3, "at": "q = (1/7, 0, 0)", "equivalent_wavevectors": 4, "frequency_cm-1": 65, "speed_km_per_s": 7.8, "lifetime_ps": 28, "percent_of_heat": 6.6}, {"branch": 2, "at": "q = (0, 0, 1/5)", "equivalent_wavevectors": 2, "frequency_cm-1": 41, "speed_km_per_s": 4.7, "lifetime_ps": 110, "percent_of_heat": 4.6}, {"branch": 1, "at": "q = (0, 0, 1/5)", "equivalent_wavevectors": 2, "frequency_cm-1": 38, "speed_km_per_s": 4.8, "lifetime_ps": 99, "percent_of_heat": 4.5}, {"branch": 2, "at": "q = (1/7, 1/7, 1/5)", "equivalent_wavevectors": 8, "frequency_cm-1": 68, "speed_km_per_s": 4.6, "lifetime_ps": 33, "percent_of_heat": 4.1}, {"branch": 2, "at": "q = (1/7, 1/7, 0)", "equivalent_wavevectors": 4, "frequency_cm-1": 55, "speed_km_per_s": 4.6, "lifetime_ps": 55, "percent_of_heat": 3.8}, {"branch": 1, "at": "q = (1/7, 1/7, 0)", "equivalent_wavevectors": 4, "frequency_cm-1": 55, "speed_km_per_s": 4.6, "lifetime_ps": 48, "percent_of_heat": 3.4}], "heat_capacity_weighted_anharmonic_linewidth_percent_of_frequency": 2.2, "cubic_forces_at_classical_thermal_displacements_percent_of_harmonic": 21, "four_phonon_percent_of_heat_carrying_phonons_scattering": 5, "tunnelling_percent_of_conductivity": 7}, "structure": {"cell": {"a": 5.849, "c": 8.264}, "sites": [["Mg", "4a", 0, 0.2448, 0], ["Ga", "4b", 0.5, 0.2427, 0], ["Ga", "4c", 0.2533, 0.2533, 0.375], ["O", "8d", 0.0106, 0.2579, 0.751], ["O", "8d", 0.258, 0.4865, 0.9899]], "relaxed_in": "r²SCAN", "starting_structure": "a calculated one from the Open Quantum Materials Database"}, "ground_state": {"method": "r²SCAN", "program": "dft", "energy_above_hull_meV_per_atom": 0, "magnetic_order": "none"}, "notes_on_the_results": {"notes": ["The conductivity would be 5% higher without four-phonon scattering, and unchanged in the relaxation-time approximation.", "Our own correction for the longest sound waves, which phono3py's mesh samples poorly, gives 20% of the conductivity.", "Tunnelling isn't calculated again for the mean values without four-phonon scattering, with one isotope of each element and in grains, but is held at 0.83 W/(m K).", "By the fitted force constants, the lowest optical mode at Γ is 137 cm⁻¹, moving the atoms mostly perpendicular to c, with 89% of its kinetic energy on Ga (54% on Ga1 and 35% on Ga2) and 11% on O; and the lowest mode of the waves that double the cell, at Z, is 93 cm⁻¹, moving the atoms mostly perpendicular to c, with 67% of its kinetic energy on Ga (33% on Ga2 and 33% on Ga1) and 24% on O (12% on O1 and 12% on O2).", "A separate calculation of its harmonic spectrum, by frozen waves, found no imaginary mode at its own wavevectors."]}, "run_times": {"this_property": ["Drawing of randomly displaced supercells: 3 s on 4 vCPUs (AMD EPYC).", "r²SCAN single point, 54 runs: from 7 s (84 atoms, 4 k-points) to 36 s (140 atoms, 2×2×2 k-mesh) on 16 vCPUs, summing to 14 min.", "r²SCAN DFPT permittivity and Born charges with their ground state (28 atoms, 36 k-points, further k-points of its own for the field's response): 19 s on 16 vCPUs (AMD EPYC).", "phono3py and FourPhonon, phonon Boltzmann transport with three-phonon scattering and randomly sampled four-phonon processes, after a fit of force constants to given forces (28 atoms, 245 three-phonon q-points): 4.8 min on 16 vCPUs (AMD EPYC).", "Together these used 5.1 vCPU-hours."]}}